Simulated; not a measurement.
{"formula": "Ag3SiF7", "space_group": "Cm", "property": "large polarons", "method": {"name": "r²SCAN, by Fröhlich's model and Feynman's solution of it, from the band masses, the Born charges and the vibrations at Γ", "program": "dft", "known_error": "In our tests on six simple semiconductors and halides, the electrons' coupling lay within 20% of the value that follows from measurements in five (listed by Devreese, arXiv:cond-mat/0004497) and was half of it in CuCl (whose measured phonon we took from memory), and holes, edges of d or f bands and compounds of Pb, Bi or Po weren't tested."}, "notes": ["Masses are in electron masses, at the polar phonons' energy from each band edge, and α is the Fröhlich coupling. The model leaves out short-range forces, which can trap a carrier whatever its α.", "Here k is in the reciprocal vectors of the cell that is given.", "The remaining notes are on the crystal's structure and ground state.", "r²SCAN puts Cu's and Ag's filled d levels too high, so such a compound's gap is typically 1 to 2 eV too narrow, and can close."], "caution": "Some of these results are doubtful; see the notes after them.", "values": {"electron_frohlich_coupling": 4.66, "electron_polaron_binding_meV": 142, "electron_polaron_mass_m_e": 2.0, "hole_frohlich_coupling": 14.8, "hole_polaron_binding_meV": null, "hole_polaron_mass_m_e": null, "mean_longitudinal_polar_phonon_meV": 28}, "structure": {"cell": {"a": 7.152, "b": 7.198, "c": 5.945, "beta": 111.52}, "sites": [["Ag", "2a", 0, 0, 0], ["Ag", "4b", 0.0599, 0.2254, 0.4437], ["Si", "2a", 0.5027, 0, 0.9668], ["F", "2a", -0.0767, 0, 0.5881], ["F", "2a", 0.3993, 0, 0.1877], ["F", "2a", 0.6093, 0, 0.7573], ["F", "4b", 0.168, 0.3337, 0.1284], ["F", "4b", 0.3427, 0.1677, 0.8193]], "relaxed_in": "r²SCAN", "starting_structure": "a calculated one from the Alexandria database"}, "ground_state": {"method": "r²SCAN", "program": "dft", "energy_above_hull_meV_per_atom": 26, "magnetic_order": "none"}, "notes_on_the_results": {"notes": ["ε∞ is 2.83 and ε₀ is 9.76, and 1/ε∞ − 1/ε₀, as a mean over directions, is 0.249. The longitudinal polar modes that screen most lie between 9 and 96 meV. One mean stands for them only roughly.", "Electrons, at Γ: the conductivity mass is 0.61, and α uses ⟨√m⟩² = 0.61. Summed over the polar modes, α is 4.66, and with a mean phonon of 28 meV the length √(ħ/2mω) is 14.8 Å. The polaron is bound by 142 meV, and its mass is 2.0.", "Holes, at the zone-boundary point k = (1, 0, −0.5): the conductivity mass is 5.1, and α uses ⟨√m⟩² = 5.9. Summed over the polar modes, α is 14.79, and with a mean phonon of 28 meV the length √(ħ/2mω) is 4.8 Å. The polaron is bound by 738 meV, and its mass is 6900. With the band's anisotropy, the coupling is taken to add to the polaron's mass as α = 16.85 would in a round band. By direction and band, the masses run from about 2.8 to 15 or more, so one mass stands for them only roughly. The polaron's binding and mass count as no value, since so strongly coupled a carrier may well trap itself and hop, which a large polaron's model doesn't describe. Another valley at the zone-boundary point k = (0, 0, 0.5), 0.06 eV further from the gap, is left out.", "The remaining notes are on the crystal's structure and ground state.", "The crystal's relaxation moved far from the starting structure."]}, "run_times": {"this_property": ["r²SCAN DFPT Γ-point phonons, permittivity and Born charges with their ground state (11 atoms, 96 k-points, further k-points of its own for the field's response): 48 s on 16 vCPUs (AMD EPYC).", "r²SCAN single point with band energies, 5 runs (11 atoms, 75 k-points): from 7 s (bands at 6 k-points) to 22 s (bands at 105 k-points) on 4 vCPUs (AMD EPYC), summing to 67 s.", "Together these used 17 vCPU-minutes."]}}